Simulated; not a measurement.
{"formula": "LaTa4O12", "space_group": "Im-3m", "property": "magnetic moments under pressure", "method": {"name": "r²SCAN, from cells of slightly less and more volume with the shape and atoms relaxed, at 0 K", "program": "dft", "known_error": "In our tests of r²SCAN on three strongly magnetic metals, the net moment's fall with pressure was within 12% of the measured one in two of them, but three times too small in YFe₂, and in 29 crystals whose d ln m/d ln V was 1 or more, another meta-GGA found no magnetic order in half, and typically differed by a factor of two in the rest."}, "notes": ["The values leave out spin–orbit coupling.", "The remaining notes are on the crystal's structure and ground state.", "Without a U, r²SCAN can turn an insulating oxide or halide with moments into a metal.", "r²SCAN can give a metal moments that are too large, or that the real one lacks, and can choose the wrong order."], "caution": "The crystal's structure or ground state is in some doubt; see the notes after the results.", "values": {"log_moment_slope_with_log_volume": 0.73, "hydrostatic_bulk_modulus_GPa": 220}, "structure": {"cell": {"a": 7.881}, "sites": [["La", "2a", 0, 0, 0], ["Ta", "8c", 0.25, 0.25, 0.25], ["O", "24h", 0, 0.2403, 0.2403]], "relaxed_in": "r²SCAN", "starting_structure": "a calculated one from the Alexandria database"}, "ground_state": {"method": "r²SCAN", "program": "dft", "energy_above_hull_meV_per_atom": 104, "magnetic_order": "ferromagnetic", "kind_of_order_is_decided_in_this_method": false}, "notes_on_the_results": {"notes": ["With 2% less and more volume (steps of 0.02 in ln V), and the shape and atoms relaxed, in the same magnetic order, the pressure changes by +4.58 and −4.20 GPa, which is a bulk modulus of 220 GPa.", "The integral of the spin density's size, which is 0.08 μB per atom, changes by −1.53% when squeezed and by +1.40% when stretched, so d ln m/d ln V is 0.73. The net moment changes by −0.006 and +0.004 μB per formula unit.", "The remaining notes are on the crystal's structure and ground state.", "The magnetic order is undecided, since the lowest states are too close to rank with confidence."]}, "run_times": {"this_property": ["r²SCAN relaxation in a fixed cell, 3 runs (17 atoms, 8×8×8 k-mesh, spin-polarised, 3 steps): 16 to 20 s each on 16 vCPUs (AMD EPYC), summing to 54 s."]}}